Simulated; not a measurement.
{"formula": "Zr3MnGa3Ge2", "space_group": "P-62m", "property": "Bader charges", "method": {"name": "r²SCAN, with Bader's analysis of the density", "program": "our DFT code", "known_error": "In our tests on over 100 crystals, our DFT code's and VASP's mean charges of an element differed by 0.01 e in the median, and by about 0.3 e at most, in perchlorates, where our DFT code's match a calculation with all the electrons."}, "notes": ["A Bader charge is not an oxidation state: in a salt it's usually smaller, and in an alloy it also counts how the atoms share the space.", "Our own script averages the atoms' charges, and gives any maximum of the density on a bond between two like atoms of a non-metal or metalloid to those atoms.", "Electrons between the atoms, as in an electride, count as an atom's unless the density has a maximum there.", "The remaining notes are on the crystal's structure and ground state.", "r²SCAN can give a metal moments that are too large, or that the real one lacks, and can choose the wrong order."], "structure": {"cell": {"a": 6.697, "c": 3.969}, "sites": [["Zr", "3f", 0.3964, 0, 0], ["Mn", "1a", 0, 0, 0], ["Ga", "3g", 0.7656, 0, 0.5], ["Ge", "2d", "1/3", "2/3", 0.5]], "relaxed_in": "r²SCAN", "starting_structure": "a calculated one from the Alexandria database"}, "values": {"mean_charges_e": {"Zr": 1.38, "Mn": -0.48, "Ga": -0.24, "Ge": -1.47}, "mean_basin_volumes_Å3": {"Zr": 15.4, "Mn": 14.3, "Ga": 16.3, "Ge": 22.5}}, "ground_state": {"method": "r²SCAN", "program": "our DFT code", "energy_above_hull_meV_per_atom": 153, "magnetic_order": "antiferromagnetic"}, "run_times": {"this_property": ["Our DFT code, r²SCAN single point with Bader charges (18 atoms, 300 k-points, spin-polarised): 1.9 min on 16 vCPUs (AMD EPYC)."]}}